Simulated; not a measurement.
{"formula": "Ti4Ni2O", "space_group": "Fd-3m", "property": "relaxed structure and ground state", "method": {"name": "vdW-DF2", "program": "VASP 6.6.1", "in_general": "The crystal is relaxed with density functional theory in VASP, a plane-wave PAW code, using vdW-DF2, a nonlocal van der Waals functional, with spin. DFT starts from a learned potential's guess (PET-MAD or PET-OMat) where that lies near the starting structure, and from the starting structure too where the guess goes far. A few collinear magnetic orders are tried wherever a moment survives, and the relaxation keeps the starting symmetry unless such an order lowers it. All this is at 0 K, for perfectly ordered crystals, without zero-point energy, spin–orbit coupling or a Hubbard U. VASP gives the energies, forces and stresses, and our own optimiser moves the atoms and the cell, with the stress corrected for the finite cutoff."}, "structure": {"origin_choice": 2, "cell": {"a": 11.532}, "sites": [["Ti", "16c", 0, 0, 0], ["Ti", "48f", 0.4428, 0.125, 0.125], ["Ni", "32e", 0.2132, 0.2132, 0.2132], ["O", "16d", 0.5, 0.5, 0.5]], "relaxed_in": "vdW-DF2", "starting_structure": "a measured one from the Crystallography Open Database", "before_relaxation": {"space_group": "Fd-3m", "origin_choice": 2, "cell": {"a": 11.328}, "sites": [["Ti", "16c", 0, 0, 0], ["Ti", "48f", 0.437, 0.125, 0.125], ["Ni", "32e", 0.209, 0.209, 0.209], ["O", "16d", 0.5, 0.5, 0.5]]}}, "values": {"volume_Å3_per_atom": 13.69, "density_g_per_cm3": 5.63, "formation_energy_eV_per_atom": -1.107, "band_gap_eV": 0.0, "magnetic_order": "antiferromagnetic", "net_spin_moment_μB_per_formula_unit": 0.0, "largest_atomic_spin_moment_μB": 0.16}, "measured": ["Measured at an unlisted temperature: a = 11.328 Å (Transactions of the Metallurgical Society of AIME 227, 674, 1963; COD 1527849). The relaxed volume is 5.5% larger. In the measured cell, the relaxed fractional coordinates put every atom within 0.09 Å of its measured place."], "notes_on_the_results": {"notes": ["Relaxed Ti₄Ni₂O: space group Fd-3m, 28 atoms in the primitive cell, 13.69 Å³ per atom, 5.63 g/cm³", "Neighbours: Ti1 has 6 Ni at 2.53 Å and 6 Ti at 3.02 Å [icosahedron]. Ti2 has 2 O at 2.14 Å (144° apart), 4 Ni (2 at 2.65 and 2 at 3.01 Å) and 10 Ti (4 at 2.97, 2 at 3.02 and 4 at 3.09 Å). Ni has 9 Ti (3 at 2.53, 3 at 2.65 and 3 at 3.01 Å) and 3 Ni at 2.88 Å. O has 6 Ti at 2.14 Å [OTi₆ octahedron].", "Formation energy: −1.107 eV per atom, from hcp Ti (space group P6_3/mmc), ferromagnetic fcc Ni (space group Fm-3m) and O₂ molecules.", "Magnetism: undecided, since the lowest states are too close to rank with confidence. One has a net moment of 0.9 μB per formula unit, and the results here are for another, which is antiferromagnetic, with no net moment. Spins are parallel out to 2.97 Å, and opposed in all of the Ni–Ti2 pairs at 3.01 Å and in all of the Ti2–Ti2 pairs at 3.09 Å. The pairs that O bridges at over 140° are Ti–O–Ti at 4.29 Å (180°), all opposed. The moments within atomic spheres, whose radii are about 0.4 of each atom's shortest bond and so grow with it, are Ti2 ±0.16, Ni ±0.08 μB. DFT often gives a metal weak moments that the real one lacks, so these may not be real.", "This is the lowest state found from nine collinear starts. On the structure relaxed from parallel spins, rougher runs with fewer k-points give the states these energies in meV per magnetic atom, by the share of Ti2–Ti2 pairs that are opposed: this order (all at 3.09 Å and all at 4.29 Å), −2.0; parallel (0.1 μB on Ti), 0; no moments, +0.9. With the full k-points, and relaxed only where that promised a gain, this state lies 1.9 meV per magnetic atom below parallel spins. This order promised next to none, so its structure is the one to which the parallel start relaxed. The atoms that count as magnetic here are 3/4 of the Ti and all of the Ni.", "Band gap (vdW-DF2): none, so it is a metal. The density of states at the Fermi level, averaged over about 0.1 eV, is 1.05 per eV per atom."]}, "run_times": {"this_calculation": ["VASP, vdW-DF2 single point, 13 runs: from 1.8 min (28 atoms, 16 k-points, spin-polarised, light settings) to 54 min (56 atoms, 32 k-points, spin-polarised, light settings) on 32 vCPUs, summing to 2.8 h.", "The learned potential PET-OMat, finite-difference Hessian to precondition DFT's relaxation (28 atoms): 12 s on 4 vCPUs (AMD EPYC).", "VASP, vdW-DF2 relaxation (28 atoms, 4×4×4 k-mesh, spin-polarised, 4 steps): 25 min on 32 vCPUs (Intel Xeon).", "VASP, vdW-DF2 single point with band energies (28 atoms, 5×5×5 k-mesh, bands at 32 k-points, spin-polarised): 48 min on 32 vCPUs (AMD EPYC).", "Together these used 128 vCPU-hours."]}}